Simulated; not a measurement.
{"formula": "AcOF", "space_group": "R-3m", "property": "band gap", "method": {"name": "HSE06, without phonons or spin–orbit coupling, but for the values that name the coupling", "program": "dft", "known_error": "In our tests on crystals other than halides to which it gave 4 to 6 eV, HSE06 missed 14 measured band gaps by 0.4 eV on average, nearly always too narrow, and 28 edges of absorption by as much, either way."}, "notes": ["HSE06's band edges were sought on its k-mesh, at points where the ground state's bands lie at or near their edges, and where its own levels pointed to a narrower gap. So a place that symmetry doesn't fix is usually taken from those bands, and is only rough.", "The change that spin–orbit coupling makes to the gap is from HSE06 made self-consistent with it.", "Coordinates of k are in the reciprocal axes of the conventional cell."], "values": {"band_gap_eV": 5.35, "gap_type": "indirect", "valence_top_at": "near k = (0.33, 0.33, 0.5)", "conduction_bottom_at": "Γ", "least_direct_gap_eV": 5.87, "least_direct_gap_at": "near k = (0.34, 0.33, 0.08)", "band_gap_with_spin_orbit_eV": 5.27, "least_direct_gap_with_spin_orbit_eV": 5.81}, "structure": {"cell": {"a": 4.198, "c": 20.951}, "sites": [["Ac", "6c", 0, 0, 0.2423], ["O", "6c", 0, 0, 0.1229], ["F", "6c", 0, 0, 0.3707]], "relaxed_in": "r²SCAN", "starting_structure": "a calculated one from the Open Quantum Materials Database"}, "ground_state": {"method": "r²SCAN", "program": "dft", "energy_above_hull_meV_per_atom": 0, "band_gap_eV": 4.38, "band_gap_with_spin_orbit_eV": 4.32, "magnetic_order": "none"}, "run_times": {"this_property": ["HSE06 single point with band energies, 2 runs (6 atoms): 20 s (32 k-points, bands at 2 k-points) and 21 s (49 k-points, bands at 5 k-points) on 16 vCPUs (Intel Xeon).", "HSE06+SOC single point with band energies (6 atoms, 32 k-points, bands at 2 k-points): 5.6 min on 16 vCPUs (Intel Xeon).", "Together these used 1.7 vCPU-hours."]}}